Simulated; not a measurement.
{"formula": "Er2Rh3Ge", "space_group": "R-3m", "property": "optical response and colour of a metal", "method": {"name": "r²SCAN", "program": "our DFT code", "known_error": "In our tests on 21 metals, its reflectance near 633 nm missed the measured one by 4 percentage points in the median, but by 19 to 28 in copper, TiN and AuAl₂, and in an earlier test by 38 in VN."}, "notes": ["The spectrum is that of independent particles, without local fields or spin–orbit coupling. The free electrons' damping isn't calculated, but taken as 0.1 eV. The transitions between bands are smeared by 0.1 eV, and their lifetimes, which would smooth peaks and dips, are left out.", "A reflectance is a flat surface's at normal incidence, and the colour is that of its mirror reflection in daylight. They and ε are means over polarisations. The film is free-standing and has that mean ε, and the sunlight is AM1.5G. The sphere is far smaller than the wavelength, and a value for a range is a mean over photon energy.", "The 4f electrons of Er are held in the core, so every transition from or to them is missing.", "The lowest plasmon is taken as the first energy at which ε₁ rises through zero with an ε₂ under 2, or under 5 if that zero is sharp. The strongest peak of energy loss can lie far higher. Over 8 eV ε₁ often grazes zero, so the plasmon can be many eV wide, and another zero could have counted. Its energy hasn't been tested against measurement.", "The remaining notes are on the crystal's structure and ground state.", "Er is calculated as trivalent, with its 4f electrons held in the core, so their moment and levels are left out. Its PAW file is pslibrary's, regenerated with an added f projector that was set by agreement with VASP."], "structure": {"cell": {"a": 5.54, "c": 11.691}, "sites": [["Er", "6c", 0, 0, 0.3702], ["Rh", "9d", 0.5, 0, 0.5], ["Ge", "3a", 0, 0, 0]], "relaxed_in": "r²SCAN", "starting_structure": "a calculated one from the Materials Project"}, "values": {"unscreened_plasma_energy_of_free_electrons_eV": 4.42, "least_unscreened_plasma_energy_over_polarisations_eV": 3.46, "polarisation_of_plasmon_and_onset": "along c", "lowest_plasmon_eV": 15.53, "interband_onset_eV": null, "reflectance_percent": {"450 nm": 56, "550 nm": 57, "633 nm": 60, "650 nm": 60}, "permittivity_at_633_nm": {"ε1": -1.5, "ε2": 24}, "interband_ε2": {"0.5 eV": 33, "0.75 eV": 40, "1 eV": 34, "1.25 eV": 33, "1.5 eV": 31, "2 eV": 24, "3 eV": 13, "5 eV": 8.8}, "plasmonic_quality_−ε1/ε2_at_633_nm": 0.06, "colour_CIELAB": {"L*": 81, "a*": 1, "b*": 2, "C*": 2}, "sunlight_absorbed_by_an_opaque_piece_percent": 40, "daylight_through_a_10_nm_film_percent": 20, "width_of_hyperbolic_range_eV": 0.0, "absorption_of_a_small_sphere_in_water_um2_per_um3": {"400 to 700 nm": 15, "700 to 1350 nm": 3.6}, "mean_interband_ε2_from_800_to_2500_nm": 35}, "ground_state": {"method": "r²SCAN", "program": "our DFT code", "energy_above_hull_meV_per_atom": 0, "magnetic_order_without_4f_moments": "none"}, "notes_on_the_results": {"notes": ["The free electrons' plasma energy is 4.42 eV (3.5 across c and 5.9 along c). The plasmon is given for light polarised along c, where the crystal conducts best. That polarisation's ε₁ first rises through zero at 3.63 eV, but with an ε₂ of 9.6 that is too damped to count as a plasmon. The lowest zero that is sharp, or has little loss, is the plasmon at 15.53 eV.", "Up to 8 eV, the mean ε₂ of the transitions between bands has a local peak of 42 at 0.8 eV. For light polarised along c, the ε₂ of the transitions between bands is already over 1 at 0.3 eV, the lowest energy that is looked at, so no onset is given. A clear window, in which it stays under 1 just above the plasmon, is looked for only where the plasmon lies under 5 eV.", "At 633 nm, by axis, ε is 3.3 + 27i across c and −11 + 18i along c. Depending on the polarisation, it reflects 57% across c and 66% along c, a contrast of 10 points by the unrounded values.", "The absorption of a small sphere of it in water has no strong, clear peak between 0.5 and 5 eV, but rises to 59 μm² per μm³ by 5 eV. The sphere's plasmon needs ε₁ near −3.5 and a small ε₂.", "From 0.62 eV to 2.37 eV, ε₁ is negative for one polarisation and positive for another, and that is the widest of several such stretches. But to count as hyperbolic it has to be larger in size than ε₂ in both, and no such range is 0.05 eV wide. Within that stretch it comes nearest at 1.19 eV, where ε is 21 + 29i across c and −33 + 45i along c."]}, "run_times": {"this_property": ["Our DFT code, r²SCAN single point with independent-particle optics (6 atoms, 676 k-points, 57 empty bands): 24 min on 4 vCPUs (AMD EPYC)."]}}